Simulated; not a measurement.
{"formula": "Ba2PdAu3Ge4", "space_group": "P-4m2", "property": "Mössbauer parameters", "of": {"nucleus": "197Au"}, "method": {"name": "r²SCAN", "program": "dft", "known_error": "Those of linear gold(I) were 11 to 38% too small, and those of square-planar gold(III) up to 1.9 mm/s off, most of all where the measured one is near zero."}, "notes": ["Spin–orbit coupling is left out, which can move the gradients at and beside Au. In our tests it moved some heavy elements' by next to nothing, and Bi's in Bi₂Se₃ by over half.", "The line was fitted to shifts from −1.47 to +2.45 mm/s, so one outside that range may be further off."], "values": {"sites": {"Au1": {"isomer_shift_mm_per_s": null, "quadrupole_splitting_mm_per_s": 0.81, "Vzz_1e21_V_per_m2": 7.64, "asymmetry": 0, "Vzz_axis": "along c"}, "Au2": {"isomer_shift_mm_per_s": null, "quadrupole_splitting_mm_per_s": 0.23, "Vzz_1e21_V_per_m2": 2.13, "asymmetry": 0.09, "Vzz_axis": "along c (towards a neighbouring Ge)"}}}, "structure": {"cell": {"a": 4.616, "c": 10.498}, "sites": [["Ba", "2g", 0, 0.5, 0.2497], ["Pd", "1a", 0, 0, 0], ["Au", "1b", 0.5, 0.5, 0], ["Au", "2g", 0, 0.5, 0.6258], ["Ge", "1c", 0.5, 0.5, 0.5], ["Ge", "1d", 0, 0, 0.5], ["Ge", "2g", 0, 0.5, 0.8833]], "relaxed_in": "r²SCAN", "starting_structure": "a calculated one from the Alexandria database"}, "ground_state": {"method": "r²SCAN", "program": "dft", "energy_above_hull_meV_per_atom": 22, "magnetic_order": "none"}, "notes_on_the_results": {"notes": ["The parameters are for atoms at rest. Velocities are for the γ ray of 77.3 keV. The splitting has the sign of eQVzz, for the ground level's tabulated quadrupole moment Q of +547 mb (Stone, IAEA, INDC(NDS)-0833, 2021). A site's number counts its element's sites in the structure's order.", "At Au1 the isomer shift comes out as +3.14 mm/s.", "At Au2 the isomer shift comes out as +3.57 mm/s.", "By Löwdin's projections in the DFT code, Au1's d orbitals hold 9.57 electrons, and dxy + dx²−y² − (dxz + dyz)/2 − dz² is −0.02, with z along the axis of Vzz; Au2's d orbitals hold 9.54 electrons, and dxy + dx²−y² − (dxz + dyz)/2 − dz² is −0.03, with z along the axis of Vzz. These counts move charge from anions to cations, so they compare only between sites with like neighbours, and to about 0.03 electron. A positive imbalance makes Vzz more positive, but uneven p orbitals, which aren't counted, often outweigh it.", "The isomer shift is against a source in Pt, from the density at the nucleus by a straight line that is fitted to the measured shifts of 12 sites. It misses those by nearly a fifth of their range, so the shift isn't given as a value."]}, "run_times": {"this_property": ["r²SCAN single point with electric field gradients (10 atoms, 1,800 k-points): 3.1 min on 4 vCPUs (Intel Xeon).", "r²SCAN single point with electric field gradients on a coarser k-mesh as a check (10 atoms, 784 k-points): 78 s on 4 vCPUs (Intel Xeon).", "r²SCAN single point (10 atoms, 384 k-points): 40 s on 4 vCPUs (AMD EPYC).", "Together these used 20 vCPU-minutes."]}}